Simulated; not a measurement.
{"formula": "AgI", "space_group": "P6_3mc", "property": "relaxed structure and ground state", "method": {"name": "PBE", "program": "dft", "in_general": "The crystal is relaxed with density functional theory in a plane-wave PAW code, using PBE, a GGA functional, with spin. DFT starts from a learned potential's guess (PET-MAD or PET-OMat) where that lies near the starting structure, and from the starting structure too where the guess goes far. A few collinear magnetic orders are tried wherever a moment survives, and the relaxation keeps the starting symmetry unless such an order lowers it. All this is at 0 K, for perfectly ordered crystals, without zero-point energy, spin–orbit coupling, a Hubbard U or long-range dispersion forces.", "caveats": ["Spin–orbit coupling, which is left out, may narrow this gap. In our tests on 207 iodides, pooled over methods from PBE and r²SCAN to hybrids and G₀W₀, it took 0.2 eV off the gap in the median, and up to 0.5."]}, "structure": {"cell": {"a": 4.685, "c": 7.662}, "sites": [["Ag", "2b", "1/3", "2/3", 0], ["I", "2b", "1/3", "2/3", 0.3749]], "relaxed_in": "PBE", "starting_structure": "a measured one from the Crystallography Open Database", "before_relaxation": {"space_group": "P6_3mc", "cell": {"a": 4.59, "c": 7.52}, "sites": [["Ag", "2b", "1/3", "2/3", 0], ["I", "2b", "1/3", "2/3", 0.37]]}}, "values": {"volume_Å3_per_atom": 36.41, "density_g_per_cm3": 5.35, "formation_energy_eV_per_atom": -0.273, "band_gap_eV": 1.37, "least_direct_gap_eV": 1.37, "magnetic_order": "none"}, "measured": ["Measured at an unlisted temperature: a = 4.590 Å and c = 7.520 Å (Helmholz, The Journal of Chemical Physics, 1935; COD 1011025). Cells that old were often given in kX units, and so may be 0.2% too short. The relaxed volume is 6.2% larger. In the measured cell, the relaxed fractional coordinates put every atom within 0.02 Å of its measured place."], "notes_on_the_results": {"notes": ["Relaxed AgI: space group P6_3mc, 4 atoms in the primitive cell, 36.41 Å³ per atom, 5.35 g/cm³", "Neighbours: Ag has 4 I at 2.87 Å [AgI₄ tetrahedron]. I has 4 Ag at 2.87 Å.", "Formation energy: −0.273 eV per atom, from fcc Ag (space group Fm-3m) and solid I₂ (space group Cmce).", "Magnetism: no moments survive from a start with parallel spins.", "Band gap (PBE): 1.37 eV, direct, at Γ. Spin–orbit coupling, which is left out, may narrow this gap. In our tests on 207 iodides, pooled over methods from PBE and r²SCAN to hybrids and G₀W₀, it took 0.2 eV off the gap in the median, and up to 0.5."]}, "run_times": {"this_calculation": ["The learned potential PET-MAD, first guess at the structure, which DFT may not use (4 atoms): 11 s on 4 vCPUs (AMD EPYC).", "PBE single point (4 atoms, 75 k-points, spin-polarised): 9 s on 4 vCPUs (Intel Xeon).", "PBE relaxation, 2 runs (4 atoms): 7 s (75 k-points, 8 steps) and 9 s (320 k-points, 4 steps) on 4 vCPUs (AMD EPYC).", "PBE single point with band energies, 2 runs (4 atoms, 75 k-points): 2 s (bands at 3 k-points) and 4 s (bands at 60 k-points) on 4 vCPUs (AMD EPYC).", "Together these used 2.8 vCPU-minutes."]}}